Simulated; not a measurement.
{"formula": "ThN", "space_group": "Fm-3m", "property": "relaxed structure and ground state", "method": {"name": "r²SCAN+rVV10", "program": "dft", "spin_orbit_shift_from": {"band gap": "r²SCAN+rVV10+SOC", "formation energy": "r²SCAN+rVV10+SOC"}, "in_general": "The crystal is relaxed with density functional theory in a plane-wave PAW code, using r²SCAN+rVV10, with spin. That is r²SCAN, a meta-GGA functional, with the nonlocal rVV10 term for dispersion forces. DFT starts from a learned potential's guess (PET-MAD or PET-OMat) where that lies near the starting structure, and from the starting structure too where the guess goes far. A few collinear magnetic orders are tried wherever a moment survives, and the relaxation keeps the starting symmetry unless such an order lowers it. All this is at 0 K, for perfectly ordered crystals, without zero-point energy, spin–orbit coupling or a Hubbard U."}, "notes": ["Thorium has no stable isotope, so this crystal is radioactive."], "structure": {"cell": {"a": 5.156}, "sites": [["Th", "4a", 0, 0, 0], ["N", "4b", 0.5, 0.5, 0.5]], "relaxed_in": "r²SCAN+rVV10", "starting_structure": "a measured one from the Crystallography Open Database", "before_relaxation": {"space_group": "Fm-3m", "cell": {"a": 5.15}, "sites": [["Th", "4a", 0, 0, 0], ["N", "4b", 0.5, 0.5, 0.5]]}}, "values": {"volume_Å3_per_atom": 17.13, "density_g_per_cm3": 11.93, "formation_energy_eV_per_atom": -1.8, "cohesive_energy_eV_per_atom": 7.37, "band_gap_eV": 0.0, "formation_energy_with_spin_orbit_eV_per_atom": -1.794, "band_gap_with_spin_orbit_eV": 0.0, "magnetic_order": "none"}, "measured": ["Measured at an unlisted temperature: a = 5.150 Å (Holleck and Smailos, Journal of Nuclear Materials 91, 237, 1980; COD 1538279). The relaxed volume is 0.3% larger."], "notes_on_the_results": {"notes": ["Relaxed ThN: space group Fm-3m, 2 atoms in the primitive cell, 17.13 Å³ per atom, 11.93 g/cm³", "Neighbours: Th has 6 N at 2.58 Å and 12 Th at 3.65 Å [ThN₆ octahedron]. N has 6 Th at 2.58 Å.", "Formation energy: −1.800 eV per atom, from fcc Th (space group Fm-3m) and N₂ molecules.", "Cohesive energy: 7.37 eV per atom, from free atoms. The elements' own are Th 6.35, N 4.80. Th's measured enthalpy of sublimation is 6.2 eV (the OECD NEA's Chemical Thermodynamics). The method's error in an element's own can carry over to a compound's. The calculated values leave out spin–orbit coupling, which hardly changes the cohesive energy of this crystal. That estimate combines the change in its formation energy with those in the elements' own cohesive energies.", "Magnetism: no moments. No lower state came from starting with parallel spins.", "Band gap (r²SCAN+rVV10): none, so it is a metal. The density of states at the Fermi level, averaged over about 0.1 eV, is 0.50 per eV per atom.", "In r²SCAN+rVV10 it is a metal with spin–orbit coupling and without it. The coupling hardly changes the density of states at the Fermi level.", "In r²SCAN+rVV10 the coupling raises the formation energy by 0.006 eV per atom, to −1.794."]}, "run_times": {"this_calculation": ["r²SCAN+rVV10 single point, 4 runs (2 atoms): from 3 s to 4 s (both of those: 12×12×12 k-mesh, spin-polarised, light settings) on 4 vCPUs (AMD EPYC), summing to 14 s.", "r²SCAN+rVV10 relaxation, 2 runs (2 atoms): 4 s (14×14×14 k-mesh, 5 steps) and 7 s (18×18×18 k-mesh, 4 steps) on 4 vCPUs (AMD EPYC).", "r²SCAN+rVV10 single point with band energies (2 atoms, 11×11×11 k-mesh, bands at 199 k-points): 4 s on 4 vCPUs (AMD EPYC).", "r²SCAN+rVV10 single point with density of states (2 atoms, 16×16×16 k-mesh): 4 s on 4 vCPUs (AMD EPYC).", "r²SCAN+rVV10+SOC single point with density of states (2 atoms, 16×16×16 k-mesh): 7 s on 4 vCPUs (AMD EPYC).", "Together these used 2.7 vCPU-minutes."]}}